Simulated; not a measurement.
{"material": "amorphous Mg₀.₉Hf₀.₁O₀.₆₇N₀.₂₉ on GaN", "family": "amorphous insulators on GaN and silicon carbide", "design": {"channel": "GaN", "host": "Mg", "guest": "Hf", "share": 0.1, "nitrogen": 0.3}, "what": "one periodic stack of amorphous Mg₀.₉Hf₀.₁O₀.₆₇N₀.₂₉ and GaN(0001), with two interfaces", "formula": "Ga120Hf7Mg63H18N142O53", "method": "Quenched from the melt with the learned potential PET-MAD, and partly relaxed in r²SCAN with the channel's inner planes held. The barriers use this stack's line-up, HSE06 edges for the channel, and dielectric-dependent PBE0 edges for the vibrating glass. The channel is two mirrored halves, whose backs are capped with hydrogen and face each other across a gap.", "check_against_measurements": {"summary": "Barriers for holes were compared with 18 photoemission values from three groups, mostly of simple oxides on GaN. A change of insulator within one group's values was 0.63 eV off, against 1.03 eV for predicting no change, but among the metal oxides alone it was hardly better than predicting no change. Barriers for electrons failed the same check (1.6 eV off, no better than no change), and oxynitrides, the interface's own dipole and the other properties are unchecked.", "properties": {"barrier for holes": {"bar": "missed, with an error in a change of 0.63 eV, where 0.5 was allowed and predicting no change gives 1.03", "least_change_taken_as_resolved": "0.65 eV"}}, "failed": {"barrier for electrons": "an error in a change of 1.63 eV, against a bar of 0.50 and 1.60 for predicting no change"}}, "known_limit": "Against 12 measured cases on GaN and SiC, ten of this method's conduction edges were within about 0.8 eV, as often high as low. MgO's was about 3 eV too low, and that of an oxide of Al and Ti 1.5 eV too high. So a change in the barrier for electrons between insulators was no better than predicting none.", "caveats": ["By our own rule, a cell is partly crystallised if its cations' strongest Bragg peak is over half a perfect crystal's. Glassy ones have 0.15 to 0.4 of it, and some lie between.", "The hybrid's gaps of these glasses can miss those of real films by about 2 eV either way. Silica's is 9.9 eV against a measured 8.9 (Afanas'ev and Stesmans, 2000), and MgO's barriers on GaN are 2.3 eV for holes and 0.1 for electrons, against a measured 1.2 and 2.8 (Supardan and colleagues, 2019)."], "why_null": "On GaN, this method put the conduction edge about 3 eV too low for MgO, and 1.5 eV too high for an oxide of Al and Ti, so it gives no barrier for electrons for insulators like those.", "against_photoemission": "This very pair wasn't compared. In the check's MgO on GaN, the insulator's conduction edge over the channel's valence edge is 2.91 eV below one group's measured value, and the barrier for holes is 1.12 eV above one group's measured value. Nitrogen moves the valence edge, and this design may miss by another amount.", "quench_ps": 13.8, "partly_crystallised": false, "strongest_bragg_peak_of_the_cations": 0.302, "barriers_ev": {"electrons": null, "holes": 0.727}, "r2scan_gap_at_one_k_point_ev": 1.037, "largest_force_left_ev_angstrom": 0.07, "structure_from_learned_potential": {"lattice_angstrom": [[9.567, 5.524, 0.0], [-9.567, 5.524, 0.0], [0.0, 0.0, 47.212]], "sites_fractional": [["Ga", 0.0034, 0.5015, 0.5861], ["Ga", 0.1685, 0.835, 0.5958], ["Ga", 0.0062, 0.0013, 0.5914], ["Ga", 0.17, 0.336, 0.5939], ["Ga", 0.3371, 0.6682, 0.5968], ["Ga", 0.3387, 0.1732, 0.597], ["Ga", 0.5099, 0.5081, 0.5934], ["Ga", 0.6723, 0.8413, 0.5983], ["Ga", 0.4981, 0.998, 0.5932], ["Ga", 0.6665, 0.3337, 0.594], ["Ga", 0.8385, 0.6693, 0.5942], ["Ga", 0.8329, 0.1759, 0.5948], ["N", 0.1715, 0.6696, 0.5806], ["N", 0.3326, 0.0028, 0.5812], ["N", 0.1735, 0.1719, 0.5805], ["N", 0.338, 0.5035, 0.5812], ["N", 0.5021, 0.8325, 0.5814], ["N", 0.5026, 0.3371, 0.5807], ["N", 0.6753, 0.6761, 0.581], ["N", 0.8371, 0.0064, 0.5812], ["N", 0.6631, 0.167, 0.5799], ["N", 0.8348, 0.5003, 0.5803], ["N", 0.004, 0.8321, 0.5799], ["N", 0.005, 0.336, 0.5793], ["Ga", 0.17, 0.6696, 0.5387], ["Ga", 0.3332, 0.001, 0.5398], ["Ga", 0.1685, 0.1676, 0.5393], ["Ga", 0.334, 0.5008, 0.5397], ["Ga", 0.5011, 0.833, 0.54], ["Ga", 0.4993, 0.3331, 0.5395], ["Ga", 0.6679, 0.6691, 0.5397], ["Ga", 0.8326, 0.9999, 0.54], ["Ga", 0.6661, 0.1664, 0.5391], ["Ga", 0.8314, 0.4999, 0.5383], ["Ga", 0.0007, 0.8328, 0.539], ["Ga", 0.0004, 0.3311, 0.538], ["N", 0.0, 0.5, 0.5257], ["N", 0.1667, 0.8333, 0.5257], ["N", 0.0, 0.0, 0.5257], ["N", 0.1667, 0.3333, 0.5257], ["N", 0.3333, 0.6667, 0.5257], ["N", 0.3333, 0.1667, 0.5257], ["N", 0.5, 0.5, 0.5257], ["N", 0.6667, 0.8333, 0.5257], ["N", 0.5, 0.0, 0.5257], ["N", 0.6667, 0.3333, 0.5257], ["N", 0.8333, 0.6667, 0.5257], ["N", 0.8333, 0.1667, 0.5257], ["Ga", 0.0, 0.5, 0.4843], ["Ga", 0.1667, 0.8333, 0.4843], ["Ga", 0.0, 0.0, 0.4843], ["Ga", 0.1667, 0.3333, 0.4843], ["Ga", 0.3333, 0.6667, 0.4843], ["Ga", 0.3333, 0.1667, 0.4843], ["Ga", 0.5, 0.5, 0.4843], ["Ga", 0.6667, 0.8333, 0.4843], ["Ga", 0.5, 0.0, 0.4843], ["Ga", 0.6667, 0.3333, 0.4843], ["Ga", 0.8333, 0.6667, 0.4843], ["Ga", 0.8333, 0.1667, 0.4843], ["N", 0.1667, 0.6667, 0.4707], ["N", 0.3333, 1.0, 0.4707], ["N", 0.1667, 0.1667, 0.4707], ["N", 0.3333, 0.5, 0.4707], ["N", 0.5, 0.8333, 0.4707], ["N", 0.5, 0.3333, 0.4707], ["N", 0.6667, 0.6667, 0.4707], ["N", 0.8333, 1.0, 0.4707], ["N", 0.6667, 0.1667, 0.4707], ["N", 0.8333, 0.5, 0.4707], ["N", 0.0, 0.8333, 0.4707], ["N", 1.0, 0.3333, 0.4707], ["Ga", 0.1667, 0.6667, 0.4293], ["Ga", 0.3333, 1.0, 0.4293], ["Ga", 0.1667, 0.1667, 0.4293], ["Ga", 0.3333, 0.5, 0.4293], ["Ga", 0.5, 0.8333, 0.4293], ["Ga", 0.5, 0.3333, 0.4293], ["Ga", 0.6667, 0.6667, 0.4293], ["Ga", 0.8333, 1.0, 0.4293], ["Ga", 0.6667, 0.1667, 0.4293], ["Ga", 0.8333, 0.5, 0.4293], ["Ga", 0.0, 0.8333, 0.4293], ["Ga", 1.0, 0.3333, 0.4293], ["N", 0.0, 0.5, 0.4157], ["N", 0.1667, 0.8333, 0.4157], ["N", 0.0, 0.0, 0.4157], ["N", 0.1667, 0.3333, 0.4157], ["N", 0.3333, 0.6667, 0.4157], ["N", 0.3333, 0.1667, 0.4157], ["N", 0.5, 0.5, 0.4157], ["N", 0.6667, 0.8333, 0.4157], ["N", 0.5, 0.0, 0.4157], ["N", 0.6667, 0.3333, 0.4157], ["N", 0.8333, 0.6667, 0.4157], ["N", 0.8333, 0.1667, 0.4157], ["Ga", 0.0, 0.5, 0.3742], ["Ga", 0.1667, 0.8333, 0.3742], ["Ga", 0.0, 0.0, 0.3742], ["Ga", 0.1667, 0.3333, 0.3742], ["Ga", 0.3333, 0.6667, 0.3742], ["Ga", 0.3333, 0.1667, 0.3742], ["Ga", 0.5, 0.5, 0.3742], ["Ga", 0.6667, 0.8333, 0.3742], ["Ga", 0.5, 0.0, 0.3742], ["Ga", 0.6667, 0.3333, 0.3742], ["Ga", 0.8333, 0.6667, 0.3742], ["Ga", 0.8333, 0.1667, 0.3742], ["N", 0.1667, 0.6667, 0.3607], ["N", 0.3333, 1.0, 0.3607], ["N", 0.1667, 0.1667, 0.3607], ["N", 0.3333, 0.5, 0.3607], ["N", 0.5, 0.8333, 0.3607], ["N", 0.5, 0.3333, 0.3607], ["N", 0.6667, 0.6667, 0.3607], ["N", 0.8333, 1.0, 0.3607], ["N", 0.6667, 0.1667, 0.3607], ["N", 0.8333, 0.5, 0.3607], ["N", 0.0, 0.8333, 0.3607], ["N", 1.0, 0.3333, 0.3607], ["H", 0.3333, 1.0, 0.3391], ["H", 0.1667, 0.1667, 0.3391], ["H", 0.3333, 0.5, 0.3391], ["H", 0.5, 0.8333, 0.3391], ["H", 0.6667, 0.6667, 0.3391], ["H", 0.6667, 0.1667, 0.3391], ["H", 0.8333, 0.5, 0.3391], ["H", 0.0, 0.8333, 0.3391], ["H", 1.0, 0.3333, 0.3391], ["Ga", 0.0084, 0.499, 0.9993], ["Ga", 0.1702, 0.8329, 0.0004], ["Ga", 0.0093, 0.0062, 0.9977], ["Ga", 0.1694, 0.3315, 0.9996], ["Ga", 0.3371, 0.6648, 0.0014], ["Ga", 0.3383, 0.1667, 0.9965], ["Ga", 0.5054, 0.4994, 0.0017], ["Ga", 0.6689, 0.8339, 0.9952], ["Ga", 0.5015, 0.9997, 0.9952], ["Ga", 0.6697, 0.3287, 0.0084], ["Ga", 0.8397, 0.665, 0.0021], ["Ga", 0.841, 0.1673, 0.9958], ["N", 0.1696, 0.6656, 0.0139], ["N", 0.3376, 0.0005, 0.0127], ["N", 0.1743, 0.169, 0.0135], ["N", 0.3371, 0.4977, 0.014], ["N", 0.5054, 0.8346, 0.012], ["N", 0.504, 0.3324, 0.0144], ["N", 0.6721, 0.6691, 0.0129], ["N", 0.8349, 0.9979, 0.0119], ["N", 0.6697, 0.1619, 0.0129], ["N", 0.8392, 0.4973, 0.0137], ["N", 0.0038, 0.8335, 0.0138], ["N", 0.0041, 0.3333, 0.0133], ["Ga", 0.1672, 0.667, 0.0551], ["Ga", 0.3348, 0.0007, 0.0539], ["Ga", 0.1675, 0.1666, 0.0543], ["Ga", 0.3327, 0.4992, 0.0552], ["Ga", 0.502, 0.8345, 0.0538], ["Ga", 0.4977, 0.3323, 0.0559], ["Ga", 0.6674, 0.6687, 0.0546], ["Ga", 0.8334, 0.9991, 0.0533], ["Ga", 0.6669, 0.1622, 0.055], ["Ga", 0.836, 0.5014, 0.0561], ["Ga", 0.0016, 0.8352, 0.0549], ["Ga", 0.0, 0.3323, 0.0544], ["N", 0.0, 0.5, 0.0686], ["N", 0.1667, 0.8333, 0.0686], ["N", 0.0, 0.0, 0.0686], ["N", 0.1667, 0.3333, 0.0686], ["N", 0.3333, 0.6667, 0.0686], ["N", 0.3333, 0.1667, 0.0686], ["N", 0.5, 0.5, 0.0686], ["N", 0.6667, 0.8333, 0.0686], ["N", 0.5, 0.0, 0.0686], ["N", 0.6667, 0.3333, 0.0686], ["N", 0.8333, 0.6667, 0.0686], ["N", 0.8333, 0.1667, 0.0686], ["Ga", 0.0, 0.5, 0.11], ["Ga", 0.1667, 0.8333, 0.11], ["Ga", 0.0, 0.0, 0.11], ["Ga", 0.1667, 0.3333, 0.11], ["Ga", 0.3333, 0.6667, 0.11], ["Ga", 0.3333, 0.1667, 0.11], ["Ga", 0.5, 0.5, 0.11], ["Ga", 0.6667, 0.8333, 0.11], ["Ga", 0.5, 0.0, 0.11], ["Ga", 0.6667, 0.3333, 0.11], ["Ga", 0.8333, 0.6667, 0.11], ["Ga", 0.8333, 0.1667, 0.11], ["N", 0.1667, 0.6667, 0.1236], ["N", 0.3333, 1.0, 0.1236], ["N", 0.1667, 0.1667, 0.1236], ["N", 0.3333, 0.5, 0.1236], ["N", 0.5, 0.8333, 0.1236], ["N", 0.5, 0.3333, 0.1236], ["N", 0.6667, 0.6667, 0.1236], ["N", 0.8333, 1.0, 0.1236], ["N", 0.6667, 0.1667, 0.1236], ["N", 0.8333, 0.5, 0.1236], ["N", 0.0, 0.8333, 0.1236], ["N", 1.0, 0.3333, 0.1236], ["Ga", 0.1667, 0.6667, 0.165], ["Ga", 0.3333, 1.0, 0.165], ["Ga", 0.1667, 0.1667, 0.165], ["Ga", 0.3333, 0.5, 0.165], ["Ga", 0.5, 0.8333, 0.165], ["Ga", 0.5, 0.3333, 0.165], ["Ga", 0.6667, 0.6667, 0.165], ["Ga", 0.8333, 1.0, 0.165], ["Ga", 0.6667, 0.1667, 0.165], ["Ga", 0.8333, 0.5, 0.165], ["Ga", 0.0, 0.8333, 0.165], ["Ga", 1.0, 0.3333, 0.165], ["N", 0.0, 0.5, 0.1786], ["N", 0.1667, 0.8333, 0.1786], ["N", 0.0, 0.0, 0.1786], ["N", 0.1667, 0.3333, 0.1786], ["N", 0.3333, 0.6667, 0.1786], ["N", 0.3333, 0.1667, 0.1786], ["N", 0.5, 0.5, 0.1786], ["N", 0.6667, 0.8333, 0.1786], ["N", 0.5, 0.0, 0.1786], ["N", 0.6667, 0.3333, 0.1786], ["N", 0.8333, 0.6667, 0.1786], ["N", 0.8333, 0.1667, 0.1786], ["Ga", 0.0, 0.5, 0.22], ["Ga", 0.1667, 0.8333, 0.22], ["Ga", 0.0, 0.0, 0.22], ["Ga", 0.1667, 0.3333, 0.22], ["Ga", 0.3333, 0.6667, 0.22], ["Ga", 0.3333, 0.1667, 0.22], ["Ga", 0.5, 0.5, 0.22], ["Ga", 0.6667, 0.8333, 0.22], ["Ga", 0.5, 0.0, 0.22], ["Ga", 0.6667, 0.3333, 0.22], ["Ga", 0.8333, 0.6667, 0.22], ["Ga", 0.8333, 0.1667, 0.22], ["N", 0.1667, 0.6667, 0.2336], ["N", 0.3333, 1.0, 0.2336], ["N", 0.1667, 0.1667, 0.2336], ["N", 0.3333, 0.5, 0.2336], ["N", 0.5, 0.8333, 0.2336], ["N", 0.5, 0.3333, 0.2336], ["N", 0.6667, 0.6667, 0.2336], ["N", 0.8333, 1.0, 0.2336], ["N", 0.6667, 0.1667, 0.2336], ["N", 0.8333, 0.5, 0.2336], ["N", 0.0, 0.8333, 0.2336], ["N", 1.0, 0.3333, 0.2336], ["H", 0.3333, 1.0, 0.2552], ["H", 0.1667, 0.1667, 0.2552], ["H", 0.3333, 0.5, 0.2552], ["H", 0.5, 0.8333, 0.2552], ["H", 0.6667, 0.6667, 0.2552], ["H", 0.6667, 0.1667, 0.2552], ["H", 0.8333, 0.5, 0.2552], ["H", 0.0, 0.8333, 0.2552], ["H", 1.0, 0.3333, 0.2552], ["O", 0.0116, 0.385, 0.9052], ["Mg", 0.5638, 0.2656, 0.7079], ["N", 0.685, 0.856, 0.6388], ["O", 0.9543, 0.626, 0.8997], ["O", 0.874, 0.8545, 0.8798], ["Mg", 0.1798, 0.5007, 0.9402], ["Mg", 0.4763, 0.9561, 0.7134], ["Mg", 0.4758, 0.6257, 0.7101], ["O", 0.6303, 0.9984, 0.8222], ["O", 0.474, 0.6374, 0.7996], ["O", 0.8025, 0.2379, 0.7939], ["Mg", 0.714, 0.8145, 0.9056], ["Mg", 0.1604, 0.6691, 0.8274], ["N", 0.3566, 0.1824, 0.957], ["O", 0.6623, 0.5113, 0.8511], ["Mg", 0.0281, 0.9994, 0.7014], ["O", 0.9375, 0.8208, 0.7638], ["Mg", 0.0826, 0.5685, 0.8857], ["Mg", 0.7309, 0.726, 0.8527], ["Mg", 0.5231, 0.182, 0.9415], ["N", 0.198, 0.5406, 0.8533], ["Mg", 0.303, 0.8822, 0.7682], ["O", 0.4678, 0.3204, 0.7381], ["N", 0.0085, 0.3648, 0.7461], ["O", 0.1641, 0.7223, 0.7424], ["Mg", 0.3645, 0.6593, 0.8825], ["Mg", 0.6773, 0.511, 0.9443], ["Mg", 0.6775, 0.2041, 0.8255], ["Mg", 0.1733, 0.378, 0.8836], ["Mg", 0.0097, 0.6666, 0.9419], ["O", 0.1568, 0.8121, 0.8526], ["O", 0.5679, 0.8389, 0.7003], ["Mg", 0.6524, 0.166, 0.6479], ["Mg", 0.8212, 0.4917, 0.6558], ["N", 0.3521, 0.4972, 0.9105], ["O", 0.1729, 0.9777, 0.6843], ["Mg", 0.9836, 0.6721, 0.759], ["O", 0.703, 0.3584, 0.9286], ["Mg", 0.8349, 0.0803, 0.8102], ["Mg", 0.3481, 0.4938, 0.6476], ["Mg", 0.3117, 0.1396, 0.7566], ["Mg", 0.1781, 0.1474, 0.8104], ["N", 0.2238, 0.9973, 0.7925], ["N", 0.3202, 0.3411, 0.7934], ["O", 0.7329, 0.0275, 0.9012], ["O", 0.8366, 0.7543, 0.8188], ["O", 0.3216, 0.5009, 0.738], ["O", 0.8467, 0.6554, 0.9619], ["Mg", 0.6628, 0.396, 0.7557], ["O", 0.8474, 0.6591, 0.6335], ["Mg", 0.9954, 0.8367, 0.6528], ["O", 0.4911, 0.8764, 0.7565], ["Mg", 0.7703, 0.9331, 0.6895], ["Mg", 0.8539, 0.8298, 0.9537], ["Mg", 0.5209, 0.3685, 0.6534], ["N", 0.9913, 0.6072, 0.8001], ["N", 0.3269, 0.6582, 0.6371], ["Hf", 0.4945, 0.4819, 0.8863], ["O", 0.4495, 0.2829, 0.894], ["O", 0.6665, 0.3402, 0.6332], ["Hf", 0.4896, 0.3774, 0.82], ["O", 0.0994, 0.1857, 0.8966], ["Mg", 0.7411, 0.7184, 0.7806], ["Mg", 0.5399, 0.2011, 0.8715], ["Mg", 0.3102, 0.4989, 0.824], ["O", 0.1736, 0.339, 0.9598], ["O", 0.184, 0.9561, 0.9047], ["Mg", 0.8852, 0.4266, 0.7151], ["Mg", 0.0165, 0.1669, 0.9408], ["Mg", 0.7576, 0.633, 0.7124], ["N", 0.3438, 0.181, 0.6378], ["Mg", 0.4602, 0.5077, 0.7664], ["Mg", 0.1488, 0.2998, 0.7671], ["O", 0.8285, 0.0401, 0.7324], ["O", 0.644, 0.4934, 0.7898], ["Mg", 0.1558, 0.1664, 0.6504], ["Mg", 0.9992, 0.2148, 0.7171], ["Mg", 0.7016, 0.69, 0.6511], ["Mg", 0.8079, 0.5636, 0.8194], ["N", 0.4599, 0.9925, 0.8676], ["O", 0.1775, 0.0731, 0.8484], ["Hf", 0.1798, 0.6745, 0.659], ["Mg", 0.1892, 0.9994, 0.9454], ["O", 0.3528, 0.0108, 0.7351], ["Mg", 0.2876, 0.8766, 0.8884], ["Mg", 0.9356, 0.9944, 0.7624], ["Mg", 0.4856, 0.6397, 0.9451], ["Hf", 0.3324, 0.0109, 0.6566], ["O", 0.0186, 0.5112, 0.9594], ["Mg", 0.3344, 0.8168, 0.9461], ["O", 0.4882, 0.9913, 0.6331], ["N", 0.8497, 0.178, 0.9568], ["Mg", 0.1796, 0.5551, 0.7377], ["Mg", 0.6525, 0.8609, 0.7413], ["Mg", 0.8612, 0.2239, 0.8833], ["Mg", 0.2471, 0.1403, 0.8882], ["O", 0.6218, 0.6618, 0.7409], ["Mg", 0.9853, 0.0468, 0.8678], ["O", 0.2535, 0.71, 0.9087], ["Mg", 0.8689, 0.0397, 0.6409], ["O", 0.3101, 0.8214, 0.6862], ["O", 0.8572, 0.1015, 0.8514], ["Mg", 0.3211, 0.3398, 0.7168], ["N", 0.8541, 0.8041, 0.6873], ["N", 0.999, 0.4971, 0.6747], ["N", 0.5033, 0.9998, 0.955], ["O", 0.7024, 0.2626, 0.7323], ["N", 0.1672, 0.824, 0.6359], ["O", 0.6745, 0.5935, 0.9075], ["O", 0.0143, 0.1361, 0.7916], ["O", 0.147, 0.1684, 0.7348], ["Mg", 0.7649, 0.4702, 0.8904], ["Hf", 0.6231, 0.9554, 0.8654], ["Mg", 0.9577, 0.4214, 0.7858], ["O", 0.3391, 0.8301, 0.8079], ["O", 0.831, 0.5432, 0.7369], ["O", 0.17, 0.8224, 0.9606], ["Mg", 0.6812, 0.0086, 0.9424], ["N", 0.0215, 0.0039, 0.9582], ["N", 0.9888, 0.1379, 0.6787], ["O", 0.0153, 0.998, 0.6302], ["N", 0.4895, 0.2002, 0.8268], ["O", 0.7285, 0.897, 0.7818], ["Hf", 0.5217, 0.8348, 0.7963], ["O", 0.3772, 0.4109, 0.8506], ["Mg", 0.3393, 0.3429, 0.9446], ["Mg", 0.504, 0.8342, 0.6533], ["Mg", 0.7973, 0.188, 0.7536], ["O", 0.5276, 0.5243, 0.6325], ["Mg", 0.0238, 0.8301, 0.8031], ["O", 0.1694, 0.3384, 0.6336], ["O", 0.3336, 0.6543, 0.9621], ["Mg", 0.1992, 0.8642, 0.7136], ["Mg", 0.0227, 0.8122, 0.8825], ["N", 0.8349, 0.1984, 0.6333], ["O", 0.6694, 0.449, 0.6851], ["Mg", 0.0012, 0.3182, 0.6569], ["Hf", 0.3144, 0.9948, 0.8305], ["O", 0.5159, 0.1096, 0.6822], ["N", 0.5703, 0.7502, 0.8704], ["O", 0.5117, 0.4942, 0.9623], ["N", 0.669, 0.8172, 0.9514], ["O", 0.4003, 0.4598, 0.6845], ["Mg", 0.8722, 0.3481, 0.9396], ["O", 0.7437, 0.2967, 0.8656]]}, "structure_after_r2scan": {"lattice_angstrom": [[9.567, 5.524, 0.0], [-9.567, 5.524, 0.0], [0.0, 0.0, 47.212]], "sites_fractional": [["Ga", 0.9992, 0.4993, 0.5864], ["Ga", 0.1632, 0.8326, 0.5959], ["Ga", 0.0007, 0.9988, 0.5918], ["Ga", 0.1646, 0.3329, 0.594], ["Ga", 0.3319, 0.6653, 0.5969], ["Ga", 0.3334, 0.171, 0.5971], ["Ga", 0.5053, 0.506, 0.5936], ["Ga", 0.6669, 0.8394, 0.5986], ["Ga", 0.493, 0.9956, 0.5933], ["Ga", 0.662, 0.3315, 0.5941], ["Ga", 0.8337, 0.667, 0.5945], ["Ga", 0.8275, 0.1739, 0.5951], ["N", 0.1675, 0.6679, 0.5808], ["N", 0.3282, 0.0009, 0.5814], ["N", 0.1683, 0.169, 0.5806], ["N", 0.3333, 0.5009, 0.5814], ["N", 0.4974, 0.8305, 0.5816], ["N", 0.4984, 0.3355, 0.5808], ["N", 0.6707, 0.6739, 0.5813], ["N", 0.8324, 0.0043, 0.5814], ["N", 0.6581, 0.1649, 0.58], ["N", 0.8307, 0.4984, 0.5805], ["N", 0.999, 0.8301, 0.5801], ["N", 0.0004, 0.3336, 0.5795], ["Ga", 0.1695, 0.6694, 0.5389], ["Ga", 0.3327, 0.0009, 0.54], ["Ga", 0.1679, 0.1672, 0.5394], ["Ga", 0.3335, 0.5005, 0.5399], ["Ga", 0.5005, 0.8328, 0.5401], ["Ga", 0.4988, 0.333, 0.5397], ["Ga", 0.6673, 0.6689, 0.5399], ["Ga", 0.8319, 0.9997, 0.5401], ["Ga", 0.6654, 0.1661, 0.5392], ["Ga", 0.8309, 0.4999, 0.5385], ["Ga", 0.0002, 0.8327, 0.5392], ["Ga", 0.0, 0.331, 0.5382], ["N", 0.0, 0.5, 0.5257], ["N", 0.1667, 0.8333, 0.5257], ["N", 0.0, 0.0, 0.5257], ["N", 0.1667, 0.3333, 0.5257], ["N", 0.3333, 0.6667, 0.5257], ["N", 0.3333, 0.1667, 0.5257], ["N", 0.5, 0.5, 0.5257], ["N", 0.6667, 0.8333, 0.5257], ["N", 0.5, 0.0, 0.5257], ["N", 0.6667, 0.3333, 0.5257], ["N", 0.8333, 0.6667, 0.5257], ["N", 0.8333, 0.1667, 0.5257], ["Ga", 0.0, 0.5, 0.4843], ["Ga", 0.1667, 0.8333, 0.4843], ["Ga", 0.0, 0.0, 0.4843], ["Ga", 0.1667, 0.3333, 0.4843], ["Ga", 0.3333, 0.6667, 0.4843], ["Ga", 0.3333, 0.1667, 0.4843], ["Ga", 0.5, 0.5, 0.4843], ["Ga", 0.6667, 0.8333, 0.4843], ["Ga", 0.5, 0.0, 0.4843], ["Ga", 0.6667, 0.3333, 0.4843], ["Ga", 0.8333, 0.6667, 0.4843], ["Ga", 0.8333, 0.1667, 0.4843], ["N", 0.1667, 0.6667, 0.4707], ["N", 0.3333, 1.0, 0.4707], ["N", 0.1667, 0.1667, 0.4707], ["N", 0.3333, 0.5, 0.4707], ["N", 0.5, 0.8333, 0.4707], ["N", 0.5, 0.3333, 0.4707], ["N", 0.6667, 0.6667, 0.4707], ["N", 0.8333, 1.0, 0.4707], ["N", 0.6667, 0.1667, 0.4707], ["N", 0.8333, 0.5, 0.4707], ["N", 0.0, 0.8333, 0.4707], ["N", 1.0, 0.3333, 0.4707], ["Ga", 0.1667, 0.6667, 0.4293], ["Ga", 0.3333, 1.0, 0.4293], ["Ga", 0.1667, 0.1667, 0.4293], ["Ga", 0.3333, 0.5, 0.4293], ["Ga", 0.5, 0.8333, 0.4293], ["Ga", 0.5, 0.3333, 0.4293], ["Ga", 0.6667, 0.6667, 0.4293], ["Ga", 0.8333, 1.0, 0.4293], ["Ga", 0.6667, 0.1667, 0.4293], ["Ga", 0.8333, 0.5, 0.4293], ["Ga", 0.0, 0.8333, 0.4293], ["Ga", 1.0, 0.3333, 0.4293], ["N", 0.0, 0.5, 0.4157], ["N", 0.1667, 0.8333, 0.4157], ["N", 0.0, 0.0, 0.4157], ["N", 0.1667, 0.3333, 0.4157], ["N", 0.3333, 0.6667, 0.4157], ["N", 0.3333, 0.1667, 0.4157], ["N", 0.5, 0.5, 0.4157], ["N", 0.6667, 0.8333, 0.4157], ["N", 0.5, 0.0, 0.4157], ["N", 0.6667, 0.3333, 0.4157], ["N", 0.8333, 0.6667, 0.4157], ["N", 0.8333, 0.1667, 0.4157], ["Ga", 0.0, 0.5, 0.3742], ["Ga", 0.1667, 0.8333, 0.3742], ["Ga", 0.0, 0.0, 0.3742], ["Ga", 0.1667, 0.3333, 0.3742], ["Ga", 0.3333, 0.6667, 0.3742], ["Ga", 0.3333, 0.1667, 0.3742], ["Ga", 0.5, 0.5, 0.3742], ["Ga", 0.6667, 0.8333, 0.3742], ["Ga", 0.5, 0.0, 0.3742], ["Ga", 0.6667, 0.3333, 0.3742], ["Ga", 0.8333, 0.6667, 0.3742], ["Ga", 0.8333, 0.1667, 0.3742], ["N", 0.1667, 0.6667, 0.3607], ["N", 0.3333, 1.0, 0.3607], ["N", 0.1667, 0.1667, 0.3607], ["N", 0.3333, 0.5, 0.3607], ["N", 0.5, 0.8333, 0.3607], ["N", 0.5, 0.3333, 0.3607], ["N", 0.6667, 0.6667, 0.3607], ["N", 0.8333, 1.0, 0.3607], ["N", 0.6667, 0.1667, 0.3607], ["N", 0.8333, 0.5, 0.3607], ["N", 0.0, 0.8333, 0.3607], ["N", 1.0, 0.3333, 0.3607], ["H", 0.3333, 1.0, 0.3391], ["H", 0.1667, 0.1667, 0.3391], ["H", 0.3333, 0.5, 0.3391], ["H", 0.5, 0.8333, 0.3391], ["H", 0.6667, 0.6667, 0.3391], ["H", 0.6667, 0.1667, 0.3391], ["H", 0.8333, 0.5, 0.3391], ["H", 0.0, 0.8333, 0.3391], ["H", 1.0, 0.3333, 0.3391], ["Ga", 0.0056, 0.4992, 0.9995], ["Ga", 0.167, 0.833, 0.0008], ["Ga", 0.0053, 0.0057, 0.9981], ["Ga", 0.1659, 0.3314, 0.9999], ["Ga", 0.3341, 0.6648, 0.0018], ["Ga", 0.3344, 0.1666, 0.997], ["Ga", 0.5017, 0.499, 0.002], ["Ga", 0.6655, 0.8338, 0.9954], ["Ga", 0.4976, 0.9994, 0.9957], ["Ga", 0.6672, 0.329, 0.0085], ["Ga", 0.8368, 0.6655, 0.0021], ["Ga", 0.8374, 0.1671, 0.9963], ["N", 0.1671, 0.6659, 0.0141], ["N", 0.3344, 0.0004, 0.0131], ["N", 0.1709, 0.1691, 0.0137], ["N", 0.3342, 0.4978, 0.0141], ["N", 0.5027, 0.8343, 0.0123], ["N", 0.5014, 0.3325, 0.0145], ["N", 0.6692, 0.6688, 0.013], ["N", 0.8318, 0.9976, 0.0122], ["N", 0.6668, 0.1619, 0.0132], ["N", 0.8369, 0.498, 0.0137], ["N", 0.0011, 0.8334, 0.014], ["N", 0.0014, 0.3335, 0.0135], ["Ga", 0.1668, 0.667, 0.0552], ["Ga", 0.3343, 0.0007, 0.054], ["Ga", 0.167, 0.1666, 0.0544], ["Ga", 0.3323, 0.4991, 0.0552], ["Ga", 0.5019, 0.8346, 0.0539], ["Ga", 0.4974, 0.3323, 0.0559], ["Ga", 0.6671, 0.6689, 0.0546], ["Ga", 0.8329, 0.9991, 0.0534], ["Ga", 0.6666, 0.1624, 0.055], ["Ga", 0.8359, 0.5015, 0.056], ["Ga", 0.0012, 0.8352, 0.0549], ["Ga", 0.9998, 0.3325, 0.0545], ["N", 0.0, 0.5, 0.0686], ["N", 0.1667, 0.8333, 0.0686], ["N", 0.0, 0.0, 0.0686], ["N", 0.1667, 0.3333, 0.0686], ["N", 0.3333, 0.6667, 0.0686], ["N", 0.3333, 0.1667, 0.0686], ["N", 0.5, 0.5, 0.0686], ["N", 0.6667, 0.8333, 0.0686], ["N", 0.5, 0.0, 0.0686], ["N", 0.6667, 0.3333, 0.0686], ["N", 0.8333, 0.6667, 0.0686], ["N", 0.8333, 0.1667, 0.0686], ["Ga", 0.0, 0.5, 0.11], ["Ga", 0.1667, 0.8333, 0.11], ["Ga", 0.0, 0.0, 0.11], ["Ga", 0.1667, 0.3333, 0.11], ["Ga", 0.3333, 0.6667, 0.11], ["Ga", 0.3333, 0.1667, 0.11], ["Ga", 0.5, 0.5, 0.11], ["Ga", 0.6667, 0.8333, 0.11], ["Ga", 0.5, 0.0, 0.11], ["Ga", 0.6667, 0.3333, 0.11], ["Ga", 0.8333, 0.6667, 0.11], ["Ga", 0.8333, 0.1667, 0.11], ["N", 0.1667, 0.6667, 0.1236], ["N", 0.3333, 1.0, 0.1236], ["N", 0.1667, 0.1667, 0.1236], ["N", 0.3333, 0.5, 0.1236], ["N", 0.5, 0.8333, 0.1236], ["N", 0.5, 0.3333, 0.1236], ["N", 0.6667, 0.6667, 0.1236], ["N", 0.8333, 1.0, 0.1236], ["N", 0.6667, 0.1667, 0.1236], ["N", 0.8333, 0.5, 0.1236], ["N", 0.0, 0.8333, 0.1236], ["N", 1.0, 0.3333, 0.1236], ["Ga", 0.1667, 0.6667, 0.165], ["Ga", 0.3333, 1.0, 0.165], ["Ga", 0.1667, 0.1667, 0.165], ["Ga", 0.3333, 0.5, 0.165], ["Ga", 0.5, 0.8333, 0.165], ["Ga", 0.5, 0.3333, 0.165], ["Ga", 0.6667, 0.6667, 0.165], ["Ga", 0.8333, 1.0, 0.165], ["Ga", 0.6667, 0.1667, 0.165], ["Ga", 0.8333, 0.5, 0.165], ["Ga", 0.0, 0.8333, 0.165], ["Ga", 1.0, 0.3333, 0.165], ["N", 0.0, 0.5, 0.1786], ["N", 0.1667, 0.8333, 0.1786], ["N", 0.0, 0.0, 0.1786], ["N", 0.1667, 0.3333, 0.1786], ["N", 0.3333, 0.6667, 0.1786], ["N", 0.3333, 0.1667, 0.1786], ["N", 0.5, 0.5, 0.1786], ["N", 0.6667, 0.8333, 0.1786], ["N", 0.5, 0.0, 0.1786], ["N", 0.6667, 0.3333, 0.1786], ["N", 0.8333, 0.6667, 0.1786], ["N", 0.8333, 0.1667, 0.1786], ["Ga", 0.0, 0.5, 0.22], ["Ga", 0.1667, 0.8333, 0.22], ["Ga", 0.0, 0.0, 0.22], ["Ga", 0.1667, 0.3333, 0.22], ["Ga", 0.3333, 0.6667, 0.22], ["Ga", 0.3333, 0.1667, 0.22], ["Ga", 0.5, 0.5, 0.22], ["Ga", 0.6667, 0.8333, 0.22], ["Ga", 0.5, 0.0, 0.22], ["Ga", 0.6667, 0.3333, 0.22], ["Ga", 0.8333, 0.6667, 0.22], ["Ga", 0.8333, 0.1667, 0.22], ["N", 0.1667, 0.6667, 0.2336], ["N", 0.3333, 1.0, 0.2336], ["N", 0.1667, 0.1667, 0.2336], ["N", 0.3333, 0.5, 0.2336], ["N", 0.5, 0.8333, 0.2336], ["N", 0.5, 0.3333, 0.2336], ["N", 0.6667, 0.6667, 0.2336], ["N", 0.8333, 1.0, 0.2336], ["N", 0.6667, 0.1667, 0.2336], ["N", 0.8333, 0.5, 0.2336], ["N", 0.0, 0.8333, 0.2336], ["N", 1.0, 0.3333, 0.2336], ["H", 0.3333, 1.0, 0.2552], ["H", 0.1667, 0.1667, 0.2552], ["H", 0.3333, 0.5, 0.2552], ["H", 0.5, 0.8333, 0.2552], ["H", 0.6667, 0.6667, 0.2552], ["H", 0.6667, 0.1667, 0.2552], ["H", 0.8333, 0.5, 0.2552], ["H", 0.0, 0.8333, 0.2552], ["H", 1.0, 0.3333, 0.2552], ["O", 0.9968, 0.3822, 0.9053], ["Mg", 0.5421, 0.2568, 0.7084], ["N", 0.6753, 0.8535, 0.6393], ["O", 0.9404, 0.6236, 0.9002], ["O", 0.8593, 0.8522, 0.8808], ["Mg", 0.1746, 0.5013, 0.9404], ["Mg", 0.4587, 0.95, 0.7145], ["Mg", 0.4567, 0.6188, 0.7104], ["O", 0.6117, 0.9932, 0.8226], ["O", 0.4553, 0.636, 0.7996], ["O", 0.7833, 0.2337, 0.7947], ["Mg", 0.6997, 0.8141, 0.9062], ["Mg", 0.1419, 0.6648, 0.8277], ["N", 0.3499, 0.1813, 0.9576], ["O", 0.6428, 0.5086, 0.8511], ["Mg", 0.0144, 0.9963, 0.7017], ["O", 0.9158, 0.8142, 0.7639], ["Mg", 0.067, 0.5648, 0.886], ["Mg", 0.7156, 0.724, 0.8535], ["Mg", 0.5163, 0.1807, 0.9424], ["N", 0.1811, 0.5375, 0.8538], ["Mg", 0.2815, 0.8768, 0.7683], ["O", 0.4466, 0.3141, 0.7384], ["N", 0.9863, 0.3574, 0.7466], ["O", 0.1433, 0.7155, 0.7425], ["Mg", 0.3483, 0.6555, 0.8828], ["Mg", 0.6696, 0.5109, 0.9446], ["Mg", 0.6571, 0.1983, 0.8262], ["Mg", 0.1581, 0.3745, 0.884], ["Mg", 0.0041, 0.6657, 0.942], ["O", 0.1411, 0.8076, 0.8535], ["O", 0.5502, 0.8311, 0.7001], ["Mg", 0.6422, 0.1622, 0.6482], ["Mg", 0.8104, 0.4871, 0.6562], ["N", 0.3383, 0.4956, 0.9111], ["O", 0.1588, 0.9747, 0.6838], ["Mg", 0.9631, 0.666, 0.7593], ["O", 0.6945, 0.3571, 0.9299], ["Mg", 0.8168, 0.0773, 0.8108], ["Mg", 0.3387, 0.4887, 0.6476], ["Mg", 0.2885, 0.1324, 0.7569], ["Mg", 0.1589, 0.1428, 0.8108], ["N", 0.2041, 0.9924, 0.7928], ["N", 0.2998, 0.3375, 0.7939], ["O", 0.7164, 0.0235, 0.9018], ["O", 0.8177, 0.7514, 0.8191], ["O", 0.3003, 0.4963, 0.7377], ["O", 0.8407, 0.6551, 0.9619], ["Mg", 0.6404, 0.3896, 0.7562], ["O", 0.8378, 0.6554, 0.6338], ["Mg", 0.985, 0.8332, 0.6534], ["O", 0.474, 0.8759, 0.7563], ["Mg", 0.7533, 0.9244, 0.6895], ["Mg", 0.8481, 0.8293, 0.9532], ["Mg", 0.5123, 0.3642, 0.6534], ["N", 0.9725, 0.6037, 0.8005], ["N", 0.3171, 0.6537, 0.6375], ["Hf", 0.4794, 0.4799, 0.8865], ["O", 0.4336, 0.2809, 0.8947], ["O", 0.6572, 0.3361, 0.6332], ["Hf", 0.4707, 0.3742, 0.8204], ["O", 0.0845, 0.1827, 0.8974], ["Mg", 0.7197, 0.7138, 0.7812], ["Mg", 0.5213, 0.1973, 0.8721], ["Mg", 0.293, 0.4968, 0.8244], ["O", 0.1672, 0.3388, 0.9602], ["O", 0.1697, 0.9529, 0.9053], ["Mg", 0.8604, 0.4172, 0.7157], ["Mg", 0.0094, 0.1666, 0.9412], ["Mg", 0.7404, 0.6275, 0.7131], ["N", 0.3349, 0.1775, 0.6381], ["Mg", 0.4383, 0.5032, 0.7668], ["Mg", 0.1273, 0.2935, 0.7678], ["O", 0.8083, 0.0343, 0.7322], ["O", 0.6243, 0.4888, 0.79], ["Mg", 0.1461, 0.1623, 0.651], ["Mg", 0.9793, 0.2082, 0.7177], ["Mg", 0.693, 0.6877, 0.6514], ["Mg", 0.7882, 0.5603, 0.8195], ["N", 0.4443, 0.9886, 0.8682], ["O", 0.1595, 0.0689, 0.849], ["Hf", 0.1691, 0.67, 0.6589], ["Mg", 0.1824, 0.9985, 0.9459], ["O", 0.3314, 0.005, 0.7351], ["Mg", 0.2716, 0.8719, 0.889], ["Mg", 0.9137, 0.9879, 0.7628], ["Mg", 0.4778, 0.6383, 0.9454], ["Hf", 0.3212, 0.0067, 0.6567], ["O", 0.0131, 0.5107, 0.9597], ["Mg", 0.3269, 0.8156, 0.9466], ["O", 0.4778, 0.9872, 0.6333], ["N", 0.843, 0.177, 0.9573], ["Mg", 0.1549, 0.5464, 0.7366], ["Mg", 0.6329, 0.8547, 0.7413], ["Mg", 0.8431, 0.221, 0.8839], ["Mg", 0.2311, 0.1369, 0.8888], ["O", 0.6015, 0.6559, 0.741], ["Mg", 0.9689, 0.0446, 0.8685], ["O", 0.2383, 0.7053, 0.9096], ["Mg", 0.8601, 0.0377, 0.6415], ["O", 0.2937, 0.8144, 0.6868], ["O", 0.8403, 0.0986, 0.852], ["Mg", 0.3005, 0.3337, 0.7173], ["N", 0.8409, 0.7992, 0.6877], ["N", 0.9888, 0.4937, 0.6754], ["N", 0.4961, 0.9985, 0.9557], ["O", 0.6794, 0.2539, 0.7333], ["N", 0.1564, 0.8194, 0.6361], ["O", 0.6597, 0.5884, 0.9077], ["O", 0.9941, 0.1294, 0.792], ["O", 0.1271, 0.1616, 0.7354], ["Mg", 0.7505, 0.4664, 0.8912], ["Hf", 0.6069, 0.9516, 0.8659], ["Mg", 0.9383, 0.4171, 0.7864], ["O", 0.3207, 0.8261, 0.808], ["O", 0.81, 0.5351, 0.7376], ["O", 0.1634, 0.8216, 0.9611], ["Mg", 0.6737, 0.0078, 0.9433], ["N", 0.015, 0.004, 0.9587], ["N", 0.9794, 0.1364, 0.6791], ["O", 0.0054, 0.9946, 0.6306], ["N", 0.4693, 0.1968, 0.8276], ["O", 0.7094, 0.8935, 0.7818], ["Hf", 0.5033, 0.8328, 0.7961], ["O", 0.3591, 0.4081, 0.8511], ["Mg", 0.3317, 0.3413, 0.9447], ["Mg", 0.4933, 0.8301, 0.6537], ["Mg", 0.7762, 0.1813, 0.7544], ["O", 0.5195, 0.5212, 0.6329], ["Mg", 0.0036, 0.8259, 0.8028], ["O", 0.1603, 0.3336, 0.6336], ["O", 0.3278, 0.6542, 0.9626], ["Mg", 0.1807, 0.8576, 0.7135], ["Mg", 0.0076, 0.8096, 0.8831], ["N", 0.8258, 0.196, 0.6336], ["O", 0.6578, 0.4399, 0.6856], ["Mg", 0.9923, 0.3149, 0.6574], ["Hf", 0.2943, 0.9893, 0.8309], ["O", 0.5015, 0.1024, 0.6826], ["N", 0.5541, 0.7467, 0.8712], ["O", 0.5036, 0.4932, 0.9626], ["N", 0.6627, 0.8164, 0.9518], ["O", 0.3855, 0.4531, 0.6849], ["Mg", 0.865, 0.3476, 0.9402], ["O", 0.7252, 0.293, 0.8664]]}, "definitions": "The barrier for holes is the channel's valence edge less the insulator's, and that for electrons is the insulator's conduction edge less the channel's. By our own rule, the glass's valence edge passes over one filled level for every 20 anions, which in oxides usually puts it 0.2 to 0.7 eV under the highest, and with nitrogen can put it further. Its conduction edge passes over up to as many empty levels that are spread over fewer than ten atoms.", "run_times": ["r²SCAN and HSE06 on the channel's crystal (4 atoms): 11 s on 16 vCPUs (Intel Xeon).", "melt, quench and vibrations of the glass with PET-MAD, 6 runs (135 atoms): 2,556 to 2,738 s each on 4 vCPUs (AMD EPYC).", "r²SCAN relaxation of the glass in the DFT code, 6 runs (135 atoms): 140 to 1,741 s each on 16 vCPUs (AMD EPYC, Intel Xeon).", "levels of the glass in the DFT code, once with HSE06 and twice with dielectric-dependent PBE0, 6 runs (135 atoms): 454 to 996 s each on 16 vCPUs (AMD EPYC, Intel Xeon).", "melt and quench of the insulator on the channel with PET-MAD, 10 runs (313 atoms): 1,336 to 3,132 s each on 16 vCPUs (AMD EPYC).", "r²SCAN relaxation of the stack in the DFT code, 10 runs (403 atoms): 524 to 1,206 s each on 16 vCPUs (AMD EPYC, Intel Xeon)."]}